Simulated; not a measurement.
{"fragment": "BH3", "formula": "BH3", "covered_by": "F*, 14 in the cell, or 13.6 a nm²", "face": "Ir(111)", "about": "Part of a network of reactions for the thermal atomic layer deposition of Ir on itself. The slab was cut from the crystal at rev-vdW-DF2's lattice (a = 3.859 Å), and is 11.1 Å thick, with its lowest 67% of atoms held. In rev-vdW-DF2's tests of this slab with Cl, CO and an adatom, a finer k-mesh than the energies' moved an energy of adsorption by up to 0.02 eV (1.0%), a wider cell (where the site was the same) by 0.05 eV (2.3%), and more held layers by 0.06 eV (2.9%), where the percentages are of those energies' mean size.", "method": "Plane-wave PAW DFT in our DFT code. rev-vdW-DF2 made the structures and vibrations, from starts that learned potentials proposed, and r²SCAN+rVV10, optB88-vdW and RPBE are single points on those structures. optB88-vdW is close kin to rev-vdW-DF2, so their agreement shows little. RPBE has no dispersion, so it binds large fragments too weakly, to the slab and to each other. A star marks what is adsorbed. Energies are electronic, with no zero-point energy unless they say so. PET-MAD ran with D3 dispersion. The slab is Ir96, with its lowest 64 atoms held, in a cell of 1.03 nm² by 27.5 Å, with a dipole correction. Its k-mesh is 2×2 shifted for structures and 3×3 shifted for energies, which are extrapolated from a Gaussian smearing of 0.2 eV. Each energy had a search for lower electronic states. rev-vdW-DF2's also tested for a magnet, and the other methods have spin only where it found one. In a bond or a structure the slab's atoms are marked (s) and the layer's (l), and z is from the slab's highest atom under the layer alone. Atoms count as bonded within 1.22 times the sum of their covalent radii plus 0.1 Å, and hollows of different stacking aren't told apart. Wavenumbers are with the slab held still, so by the reduced mass the stretch of a bond to one of its atoms is too low, by up to about half where that atom is much the lighter. The layer is held still too, so the stretch of a heavy atom's bond to one of its light atoms can be several times too low. The layer's copies are spectators, and whatever the equation names is added to them. Every structure has that same count, which stay whole on the slab but are arranged anew, and its energy is taken against the layer alone, as its own search arranged it, which needn't be the lowest way. What is added can squeeze the spectators into the rest of a small cell, which can cost more than on a wide face at this coverage. Only a metal atom that is added, bare or in a complex, may bond to spectators, and not if one of its ligands is their like. Any other bond to one counts as another species, and so as another step. Whether such a layer would form, or last at a process's temperature, isn't tested here.", "the_layer_alone_in_rev-vdW-DF2": {"copies_by_their_bonds": {"F to 1 Ir": 14}}, "known_errors": ["Against 9 binding energies of H, O and small molecules on Ru, Rh and Ir, derived from measurements, the mean absolute error was 0.33 eV (29% of the mean size) in rev-vdW-DF2, 0.49 (43%) in r²SCAN+rVV10, 0.33 (29%) in optB88-vdW and 0.29 (25%) in RPBE. In rev-vdW-DF2, all of them were too strong. RPBE's error is mostly that of NH₃ and two alkanes, which it binds too weakly or not at all. In rev-vdW-DF2, 7 differences between them of over 0.2 eV (0.61 on average) were 25% off, and 100% had the right sign. So rev-vdW-DF2 missed our pass mark (0.2 eV and 25%, with differences under 50% off and 85% right in sign). Trends between faces are barely tested. No measured case had a halogen, a precursor or a large ligand, or was on Mo or a compound.", "That check is of clean faces. Among spectators only two values were checked, water's binding among O on Ru and CO's barrier to burning among O on Rh (with 0.44 of a layer, against the measured 0.5), and the mean absolute error was 0.18 eV (20% of the mean size) in rev-vdW-DF2, 0.33 (37%) in r²SCAN+rVV10, 0.18 (21%) in optB88-vdW and 0.27 (30%) in RPBE. These are too few for a pass.", "A lower arrangement may exist. A fragment that is no step's reactant has seldom had such a start.", "Of 161 random states and tops on covered faces, a search twice as long from another seed found one lower by over 0.1 eV for 29 (18%), by 1.12 eV at most, and only a higher one for 25. It found one for 1 of the 2 that had none.", "In 14 random cases with no spin in the narrower cells, VASP's r²SCAN+rVV10 gave the saddles' heights over their two ends within 0.008 eV of this program's on average (1.0% of their mean size), and 0.04 eV at worst."], "search": "The learned potential PET-MAD relaxed 72 starts, and then 32 changes to the lowest. One more had DFT's state on the clean face, held while the spectators settled. Some were set aside, as it bonded to a spectator (65 starts); a spectator rose out of contact with the slab (6 starts). Another learned potential relaxed the lowest again. DFT relaxed 3 of the proposed structures.", "reaction": "BH3(g) → BH3*", "its_energy_eV": {"covered": {"rev-vdW-DF2": -0.18, "r²SCAN+rVV10": -0.21, "optB88-vdW": -0.24, "RPBE": 0.12, "range": "0.36 eV, 192% of their mean size (0.06 eV without RPBE)", "signs": "differ, but only by RPBE's"}, "clean": {"rev-vdW-DF2": -2.78, "r²SCAN+rVV10": -3.21, "optB88-vdW": -2.49, "RPBE": -2.15}}, "rise_from_the_clean_face_eV": {"rev-vdW-DF2": 2.61, "r²SCAN+rVV10": 3.0, "optB88-vdW": 2.25, "RPBE": 2.27, "range": "0.75 eV, 30% of their mean size (0.75 eV without RPBE)", "signs": "agree"}, "in_rev-vdW-DF2": {"bonded": "it lies clear of the slab", "bonded_on_the_clean_face": "B to 3 Ir; H to 1 Ir (×3)", "bonds_to_the_slab_Å": "none, and the nearest contact is 4.15 Å", "own_bonds_Å": {"B1–H2": 1.2, "B1–H3": 1.2, "B1–H4": 1.21}, "bader_charge_e": 0.13, "bader_charges_e": {"B1": 1.78, "H2": -0.56, "H3": -0.56, "H4": -0.54}, "work_function_eV": {"the_layer_alone": 8.56, "with_it": 8.36}, "wavenumbers_cm-1": "10 21 29 94 358 371 453 499 1068 2430 2455 2465", "to_the_nearest_spectators_Å": ["B1–F(l) 2.24", "H4–F(l) 2.87", "H3–F(l) 2.91"], "structure_Å": "B1 0.00 0.00 4.14; H2 1.05 -0.58 4.20; H3 -0.05 1.20 4.20; H4 -1.02 -0.64 4.17; F(l) 0.04 0.03 1.91; F(l) -1.34 -2.34 1.89; F(l) -1.31 2.44 1.89"}, "notes": ["BH3* is bound differently on the clean face (B to 3 Ir; H to 1 Ir (×3)), so the two faces' values are of unlike states."], "doubts": ["Some of these results are doubtful; see the notes after them."], "notes_on_the_results": {"doubts": ["In rev-vdW-DF2 1 of 3 starts of BH3* didn't stay as they were. The lowest of those bonded to a spectator, or changed or pushed off one, 3.56 eV below the given state, which may be short-lived."]}, "run_times": ["a search for a fragment's layers with the learned potential PET-MAD (118 atoms): 2,085 s on 16 vCPUs (AMD EPYC).", "anneals by molecular dynamics, and relaxations with a learned potential, and not DFT (110 atoms): 94 s on one shared H100.", "relaxations with a learned potential, and not DFT, 2 runs (110 to 114 atoms): 1 s each on one shared H100.", "rev-vdW-DF2 relaxation of a slab in our DFT code, 7 runs (110 to 114 atoms): 66 to 316 s each on 16 vCPUs (AMD EPYC, Intel Xeon).", "rev-vdW-DF2 single point on a slab in our DFT code, with a search for lower electronic states, 3 runs (110 to 114 atoms): 64 to 2,261 s each on 16 vCPUs (AMD EPYC, Intel Xeon).", "a search for a fragment's poses with the learned potential PET-MAD (100 atoms): 188 s on 16 vCPUs (AMD EPYC).", "a search for a fragment's poses among spectators with the learned potential PET-MAD (114 atoms): 770 s on 16 vCPUs (Intel Xeon).", "a search for spectators' places around a held fragment with the learned potential PET-MAD (114 atoms): 406 s on 16 vCPUs (Intel Xeon).", "r²SCAN+rVV10 single point on a slab in our DFT code, with a search for lower electronic states, 2 runs (110 to 114 atoms): 309 to 361 s each on 16 vCPUs (AMD EPYC).", "optB88-vdW single point on a slab in our DFT code, with a search for lower electronic states, 2 runs (110 to 114 atoms): 61 to 112 s each on 16 vCPUs (AMD EPYC).", "RPBE single point on a slab in our DFT code, with a search for lower electronic states, 2 runs (110 to 114 atoms): 54 to 110 s each on 16 vCPUs (AMD EPYC, Intel Xeon).", "rev-vdW-DF2 force constants of an adsorbate by finite differences in our DFT code (114 atoms): 981 s on 16 vCPUs (Intel Xeon)."]}